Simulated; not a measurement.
{"formula": "Cs2SO4", "space_group": "Pnma", "property": "dielectric response", "method": {"name": "r²SCAN perturbation theory, at 0 K", "program": "dft", "known_error": "In our tests against measurements, in r²SCAN, electronic permittivities of main-group and closed-shell compounds were typically 4% too high (65 crystals), and static ones under 20 were 4% off (85, mostly measured at room temperature)."}, "notes": ["The indices and the reflectance, at normal incidence, hold well below the gap and above the vibrations, and the polarisability is by Clausius and Mossotti's relation. A single permittivity is a mean over directions, and the single index and the reflectance follow from the mean electronic permittivity. The principal indices are listed lowest first, and the birefringence is their spread.", "Tensors have x along a and y in the plane of a and b, and a Born tensor is that of the atom at its site's listed position, with a row for each direction of the field. An element's sites are numbered in the structure's order.", "The listed frequencies are harmonic, at Γ and transverse, with each degenerate set given once. Stability away from Γ wasn't calculated.", "The remaining notes are on the crystal's structure and ground state.", "The gap in r²SCAN is typically 20 to 30% too narrow, by our tests."], "caution": "The crystal's structure or ground state is in some doubt; see the notes after the results.", "structure": {"cell": {"a": 8.279, "b": 6.259, "c": 10.962}, "sites": [["Cs", "4c", 0.0121, 0.25, 0.1982], ["Cs", "4c", 0.3264, 0.25, 0.9086], ["S", "4c", 0.2587, 0.25, 0.5828], ["O", "4c", 0.2026, 0.25, 0.4536], ["O", "4c", 0.4376, 0.25, 0.5881], ["O", "8d", 0.1949, 0.056, 0.6448]], "relaxed_in": "r²SCAN", "starting_structure": "a measured one from the Crystallography Open Database"}, "values": {"static_permittivity": 6.67, "electronic_permittivity": 2.47, "ionic_permittivity": 4.2, "refractive_index": 1.57, "principal_refractive_indices": [1.568, 1.571, 1.574], "birefringence": 0.006, "reflectance_below_the_gap": 0.049, "electronic_polarisability_Å3_per_formula_unit": 11.1, "static_permittivity_tensor": [[6.44, 0, 0], [0, 7.0, 0], [0, 0, 6.58]], "electronic_permittivity_tensor": [[2.46, 0, 0], [0, 2.48, 0], [0, 0, 2.47]], "born_charges_e": [{"site": "Cs1", "mean": 1.4, "tensor": [[1.36, 0, 0.02], [0, 1.41, 0], [0.01, 0, 1.42]]}, {"site": "Cs2", "mean": 1.35, "tensor": [[1.37, 0, 0.01], [0, 1.36, 0], [0.04, 0, 1.32]]}, {"site": "S", "mean": 3.3, "tensor": [[3.24, 0, 0], [0, 3.36, 0], [0.04, 0, 3.29]]}, {"site": "O1", "mean": -1.53, "tensor": [[-1.2, 0, -0.28], [0, -1.17, 0], [-0.3, 0, -2.21]]}, {"site": "O2", "mean": -1.46, "tensor": [[-2.24, 0, 0.01], [0, -1.05, 0], [-0.02, 0, -1.1]]}, {"site": "O3", "mean": -1.53, "tensor": [[-1.27, -0.32, 0.17], [-0.33, -1.95, 0.47], [0.15, 0.46, -1.36]]}], "infrared_active_frequencies_cm-1": [43, 58, 62, 67, 69, 70, 83, 86, 98, 104, 106, 110, 110, 119, 122, 136, 437, 440, 441, 597, 600, 601, 604, 605, 964, 964, 1085, 1085, 1100, 1112, 1132], "permittivity_that_each_adds": [0.0, 0.08, 0.01, 0.0, 0.05, 0.1, 0.01, 0.73, 0.88, 0.04, 1.07, 0.18, 0.0, 0.32, 0.38, 0.02, 0.0, 0.0, 0.0, 0.02, 0.03, 0.03, 0.01, 0.0, 0.0, 0.0, 0.08, 0.08, 0.07, 0.0, 0.0], "other_optical_frequencies_cm-1": [39, 48, 49, 50, 50, 54, 56, 57, 57, 58, 60, 63, 71, 80, 84, 98, 99, 102, 103, 108, 110, 111, 116, 118, 118, 119, 124, 126, 127, 435, 438, 441, 442, 443, 598, 600, 601, 602, 602, 606, 612, 964, 964, 1078, 1085, 1085, 1087, 1088, 1116, 1134], "highest_polar_longitudinal_frequency_cm-1": 1152}, "measured": ["Measured: refractive index 1.56 (at 589 nm).", "Measured: refractive index 1.564 (at 589 nm)."], "ground_state": {"method": "r²SCAN", "program": "dft", "energy_above_hull_meV_per_atom": 0, "magnetic_order": "none"}, "notes_on_the_results": {"notes": ["Of the 4.20 that the ions add to the mean permittivity, 1.07 comes from the vibration at 106 cm⁻¹ (kinetic energy 49% O, 27% Cs and 23% S), 0.88 from that at 98 cm⁻¹ (62% O, 23% Cs and 16% S) and 0.73 from that at 86 cm⁻¹ (73% O, 16% Cs and 11% S). The lowest vibration that adds 0.1 or more is at 70 cm⁻¹ (96% Cs), and adds 0.10. The polar vibrations' mean frequency, weighted by what each adds and taken over inverse squares, is 103 cm⁻¹. That leaves out those under 69 cm⁻¹, which together add only 0.09.", "The lowest optical vibration's kinetic energy is 80% Cs and 16% O, and the highest one's 54% O and 46% S.", "The structure's symmetry forbids piezoelectricity.", "The remaining notes are on the crystal's structure and ground state.", "Learned potentials relaxed some other structures of this formula and put them higher, and DFT didn't calculate them, so one may still be lower."]}, "run_times": {"this_property": ["r²SCAN DFPT Γ-point phonons, permittivity and Born charges with their ground state (28 atoms, 24 k-points, further k-points of its own for the field's response): 76 s on 16 vCPUs (AMD EPYC)."]}}